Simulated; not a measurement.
{"formula": "CsBiGeS4", "space_group": "P2_1/c", "property": "relaxed structure and ground state", "method": {"name": "PBE0", "program": "dft", "in_general": "The crystal is relaxed with density functional theory in a plane-wave PAW code, using PBE0, a hybrid functional with a quarter of exact exchange, with spin. DFT starts from a learned potential's guess (PET-MAD or PET-OMat) where that lies near the starting structure, and from the starting structure too where the guess goes far. A few collinear magnetic orders are tried wherever a moment survives, and the relaxation keeps the starting symmetry unless such an order lowers it. All this is at 0 K, for perfectly ordered crystals, without zero-point energy, spin–orbit coupling, a Hubbard U or long-range dispersion forces. Here r²SCAN relaxes each crystal first and searches its magnetic orders. PBE0 then relaxes it again on a coarser k-mesh, and its energy is corrected to the usual mesh by the change that r²SCAN shows between the two. In HSE06, where we tested it, that leaves an error of about 2 meV per atom in an insulator, and up to 20 in a metal. Where both functionals give a crystal no moments and a gap of over 0.15 eV, and r²SCAN shows that the coarser mesh displaces its structure, that is corrected in the same way.", "caveats": ["Here k is in the reciprocal axes of the conventional cell. PBE0 is meant for wide gaps. In our tests, those that it put under 5 eV were 0.5 eV too wide on average, though ZnO's and AgCl's were a little too narrow.", "Spin–orbit coupling, which is left out, may narrow this gap. In our tests on 266 insulators with bismuth, pooled over methods from PBE and r²SCAN to hybrids and G₀W₀, it took 0.45 eV off the gap in the median, and up to 1.7."]}, "values": {"volume_Å3_per_atom": 30.49, "density_g_per_cm3": 4.22, "formation_energy_eV_per_atom": -0.727, "band_gap_eV": 3.64, "least_direct_gap_eV": 3.73, "magnetic_order": "none"}, "structure": {"cell": {"a": 6.697, "b": 7.067, "c": 19.449, "beta": 111.93}, "sites": [["Cs", "4e", 0.2251, 0.2419, 0.4662], ["Bi", "4e", 0.3161, 0.677, 0.276], ["Ge", "4e", 0.1215, 0.2231, 0.6627], ["S", "4e", 0.1561, 0.1627, 0.7797], ["S", "4e", 0.2222, 0.7367, 0.404], ["S", "4e", 0.2813, 0.5218, 0.1371], ["S", "4e", 0.3034, 0.0225, 0.1522]], "relaxed_in": "PBE0", "starting_structure": "a measured one from the Crystallography Open Database", "before_relaxation": {"space_group": "P2_1/c", "cell": {"a": 6.547, "b": 6.928, "c": 18.888, "beta": 110.17}, "sites": [["Cs", "4e", 0.2272, 0.2452, 0.4649], ["Bi", "4e", 0.3212, 0.6867, 0.2776], ["Ge", "4e", 0.1243, 0.2187, 0.6595], ["S", "4e", 0.1519, 0.1623, 0.779], ["S", "4e", 0.2212, 0.7455, 0.409], ["S", "4e", 0.2991, 0.5276, 0.1351], ["S", "4e", 0.3047, 0.0183, 0.148]]}}, "measured": ["Measured at 153 K: a = 6.547 Å, b = 6.928 Å, c = 18.888 Å and β = 110.17° (Yao et al., Inorganic Chemistry, 2002; COD 4319065). The relaxed volume is 6.2% larger. In the measured cell, the relaxed fractional coordinates put every atom within 0.14 Å of its measured place."], "notes_on_the_results": {"notes": ["Relaxed CsBiGeS₄: space group P2_1/c, 28 atoms in the primitive cell, 30.49 Å³ per atom, 4.22 g/cm³", "Neighbours: Cs has 8 S at 3.55 to 3.96 Å [1 more S at 4.58 Å]. Bi has 6 S at 2.64 to 3.41 Å [1 more S at 3.56 Å]. Ge has 4 S at 2.19 to 2.24 Å [GeS₄ tetrahedron, angles 102 to 117°]. S1 has 1 Ge at 2.24 Å, 2 Bi at 2.64 and 3.15 Å and 1 Cs at 3.55 Å. S2 has 1 Ge at 2.20 Å, 1 Bi at 2.82 Å (Ge–S–Bi 92°) and 3 Cs (1 at 3.62, 1 at 3.70 and 1 at 3.77 Å). S3 has 1 Ge at 2.19 Å, 1 Bi at 2.84 Å (Ge–S–Bi 88°) and 2 Cs at 3.59 and 3.71 Å. S4 has 1 Ge at 2.22 Å, 2 Bi at 2.64 and 3.41 Å and 2 Cs at 3.84 and 3.96 Å. The shortest Bi–Ge distance is 3.52 Å.", "Formation energy: −0.727 eV per atom, from bcc Cs (space group Im-3m), rhombohedral Bi (space group R-3m), Ge (space group Fd-3m) and orthorhombic S₈ (space group Fddd).", "Magnetism: no moments.", "r²SCAN had relaxed the crystal to 29.72 Å³ per atom.", "Band gap (PBE0): 3.64 eV, indirect, from a point near k = (0.28, 0.17, 0.14) to the zone-boundary point k = (0.5, 0, −1). At their nearest, the two edges' k-points lie 0.26 Å⁻¹ apart. The least direct gap is 3.73 eV, at a point near k = (0.5, 0.09, −1). Spin–orbit coupling, which is left out, may narrow this gap. In our tests on 266 insulators with bismuth, pooled over methods from PBE and r²SCAN to hybrids and G₀W₀, it took 0.45 eV off the gap in the median, and up to 1.7. On this structure r²SCAN's gap is 2.46 eV, and its least direct gap is 2.54 eV. Here k is in the reciprocal axes of the conventional cell. PBE0 is meant for wide gaps. In our tests, those that it put under 5 eV were 0.5 eV too wide on average, though ZnO's and AgCl's were a little too narrow."]}, "run_times": {"this_calculation": ["r²SCAN single point, 3 runs (28 atoms): from 11 s (12 k-points, spin-polarised) to 19 s (60 k-points) on 16 vCPUs, summing to 42 s.", "r²SCAN single point (28 atoms, 9 k-points): 12 s on 4 vCPUs (Intel Xeon).", "r²SCAN relaxation (28 atoms, 12 k-points, 9 steps): 24 s on 16 vCPUs (Intel Xeon).", "PBE0 relaxation (28 atoms, 9 k-points, 9 steps): 77 s on 32 vCPUs (AMD EPYC).", "r²SCAN single point with band energies, 3 runs (28 atoms, 12 k-points): from 23 s (bands at 41 k-points) to 24 s (bands at 27 k-points) on 16 vCPUs, summing to 71 s.", "PBE0 single point with band energies (28 atoms, 12 k-points, bands at 3 k-points): 37 s on 32 vCPUs (AMD EPYC).", "Together these used 98 vCPU-minutes."]}}